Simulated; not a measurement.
{"formula": "Ca(OH)Br", "space_group": "C2/m", "property": "refractive index and optical absorption", "method": {"name": "r²SCAN+rVV10 by independent particles, moved to HSE06's gap, without excitons, local fields, phonons or spin–orbit coupling", "program": "dft", "known_error": "In our tests on 54 crystals with direct gaps over 1.2 eV, it missed the refractive index measured below the gap by 3% on average, while Abbe numbers were about a quarter too high, and absorption near the edge was often only half the measured."}, "notes": ["The remaining notes are on the crystal's structure and ground state.", "The gap in r²SCAN+rVV10 is typically 20 to 30% too narrow, by our tests."], "caution": "Some of these results are doubtful; see the notes after them.", "structure": {"cell": {"a": 10.942, "b": 4.011, "c": 6.776, "beta": 107.76}, "sites": [["Ca", "4i", 0.2074, 0, 0.2747], ["O", "4i", 0.3471, 0, 0.609], ["H", "4i", 0.4385, 0, 0.6318], ["Br", "4i", 0.1049, 0, 0.8162]], "relaxed_in": "r²SCAN+rVV10", "starting_structure": "a calculated one, made by putting other elements into a structure from the Materials Project or the Crystallography Open Database and relaxing it with the learned potential PET-OMat"}, "values": {"refractive_index_at_long_wavelengths": 1.74, "electronic_permittivity": 3.03, "refractive_index_at_589_nm": 1.77, "refractive_index_at_589_nm_by_polarisation": {"at 17° from c": 1.75, "at 35° from a": 1.77, "along b": 1.77}, "birefringence_at_long_wavelengths": 0.018, "birefringence_at_589_nm": 0.02, "abbe_number": 41, "onset_of_direct_absorption_at_1_per_μm_eV": 6.02, "onset_above_band_gap_eV": 0.06, "onset_of_direct_absorption_at_10_per_μm_eV": 6.8, "direct_absorption_at_589_nm_per_μm": 0, "efficiency_of_an_ideal_solar_cell_0.5_μm_thick_by_direct_absorption_percent": 0.0}, "ground_state": {"method": "r²SCAN+rVV10", "program": "dft", "energy_above_hull_meV_per_atom": 0, "magnetic_order": "none"}, "notes_on_the_results": {"notes": ["Every transition is moved up by 0.70 eV, which makes the least direct gap 5.96 eV, as in HSE06. That is also its band gap.", "The transition across r²SCAN+rVV10's least direct gap, at Γ, is allowed: its Kane energy 2|p|²/m is 3.67 eV, as a mean over polarisations.", "Some polarisation reaches 1 per μm at 5.96 eV, and at 6.44 eV all of them do, a spread of 0.48 eV. The first polarisation lies along b and the last at 7° from a, 90° apart.", "Up to 13 eV, the mean ε₂, smoothed by 0.1 eV, has peaks of 6.0 at 8.4 eV and 4.3 at 10.1 eV.", "Spin–orbit coupling, which is left out, narrows the band gap by 0.07 eV, and may move the onsets by as much.", "The onsets share the error of HSE06's gap. In our tests on crystals other than halides to which it gave 4 to 6 eV, HSE06 missed 14 measured band gaps by 0.4 eV on average, nearly always too narrow, and 28 edges of absorption by as much, either way.", "The remaining notes are on the crystal's structure and ground state.", "The crystal's strongest bonds, judged by their lengths, formed layers before its relaxation, and now form a three-dimensional network."]}, "run_times": {"this_property": ["HSE06 single point with band energies (8 atoms, 36 k-points, bands at 3 k-points): 16 s on 16 vCPUs (Intel Xeon).", "r²SCAN+rVV10 single point with independent-particle optics (8 atoms, 120 k-points, 60-point k-mesh for the optics, 63 bands, k·p interpolation between the k-points): 33 s on 4 vCPUs (Intel Xeon).", "r²SCAN+rVV10 single point with independent-particle optics (8 atoms, 120 k-points, 1 k-point for the optics, 28 empty bands): 21 s on 4 vCPUs (Intel Xeon).", "Together these used 7.9 vCPU-minutes."]}}